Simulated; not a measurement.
{"material": "amorphous In₂O₃ on monolayer MoS₂", "family": "amorphous insulators on monolayer channels", "design": {"channel": "MoS2", "host": "In", "guest": null, "share": 0.1, "nitrogen": 0}, "what": "one periodic stack of amorphous In₂O₃ and monolayer MoS₂, with two interfaces", "formula": "In52Mo12H8O82S24", "method": "A stack is periodic, with one perfect trigonal prismatic sheet of 12 formula units between the two faces of a film of the insulator. The film was melted and quenched alone by the learned potential PET-MAD, with every mass set to 25 u, and four hydrogens on each face, which extra anions balance (two H₂O in an oxide). Restraints kept it within 21 Å, the anions apart, and each hydrogen on an anion near its face. That potential, with D3's dispersion, laid the sheet on the film and set the stack's height. Then r²SCAN+rVV10 relaxed its atoms for up to about eight steps at Γ, and r²SCAN at one other k-point lined up the sheet and the film's middle by the potentials at their atoms. The insulator's edges are medians over 6 cells of the glass alone, which PET-MAD quenched and r²SCAN relaxed. They are from PBE0 with 1/ε∞ of exact exchange, in one snapshot of PET-MAD's zero-point and 300 K vibrations. The sheet is cut from the 2H crystal, as r²SCAN+rVV10 relaxes that. Its edges are the free sheet's in HSE06, each moved as spin–orbit coupling moves r²SCAN's. The code is our DFT code, but for the crystal, the spin–orbit shifts and the glass's ε∞, which are VASP's.", "check_against_measurements": {"summary": "This method failed its check, against 20 barriers for holes by photoemission on MoS₂ and WS₂ of one or more layers. A change of insulator was 1.31 eV off (root mean square), where 0.5 was allowed and predicting no change gives 1.28. The values were 1.0 eV off, and the worst, one each of TiO₂ and ZnO, 2.5 eV. Three changes of channel on silica were 0.95 eV off, against 0.57. Six conduction edges by internal photoemission were from 0.4 eV too low to 1.4 eV too high. These figures are from before hydrogen was tethered to the anions in the melt. The channel's gap, which the barrier for electrons subtracts, is unchecked, as are the density, the permittivity and the bonds.", "properties": {}}, "caveats": ["The barriers rest on the dipoles of the film's faces, which the potential and the assumed amount of hydrogen set, and the standard errors leave that out. The potential feels no long-range field, and nothing keeps a film unpolarised. So a stack's barriers are for the film's middle, between faces whose own can differ by 2 eV. An insulator that is grown on a sheet may meet it quite differently, and its screening of the sheet's gap isn't included.", "A stack has a gap if r²SCAN gives it over 0.3 eV at its one k-point. The others are averaged in, and the mean is unsound if they are the majority.", "By our own rule, a cell is partly crystallised if its cations' strongest Bragg peak is over half a perfect crystal's. Glassy ones have 0.15 to 0.4 of it, and some lie between.", "The hybrid's gaps of these glasses can miss those of real films by about 2 eV either way. Silica's is 9.9 eV against a measured 8.9 (Afanas'ev and Stesmans, 2000).", "The quick quench leaves defects in some films, such as molecules of water, or silicon with under four anions."], "this_stack": {"electron_barrier_ev": -0.315, "hole_barrier_ev": 0.579, "r2scan_gap_at_one_k_point_ev": 1.496}, "mean_of_all_stacks": {"electron_barrier_ev": -0.743, "hole_barrier_ev": 1.008, "percent_with_a_gap": 100.0}, "partly_crystallised": false, "strongest_bragg_peak_of_the_cations": 0.497, "closest_pair_across_without_hydrogen": {"atoms": "S–O", "angstrom": 2.99}, "hydrogens_on_no_anion": 0, "oxygens_with_two_or_more_hydrogens": 0, "quench_ps": 15.0, "structure_from_learned_potential": {"lattice_angstrom": [[11.0, 0.0, 0.0], [-5.5, 9.526, 0.0], [0.0, 0.0, 25.093]], "sites_fractional": [["Mo", 0.149, 0.6909, 0.0623], ["S", 0.8165, 0.3563, 0.0006], ["S", 0.8151, 0.3564, 0.1248], ["Mo", 0.3161, 0.0224, 0.0618], ["S", 0.9818, 0.6885, 0.0001], ["S", 0.9824, 0.69, 0.1244], ["Mo", 0.15, 0.1904, 0.0619], ["S", 0.8142, 0.8559, 0.0008], ["S", 0.8147, 0.8544, 0.1244], ["Mo", 0.3173, 0.5229, 0.0628], ["S", 0.9814, 0.1902, 0.0009], ["S", 0.985, 0.1929, 0.1239], ["Mo", 0.4816, 0.8539, 0.0625], ["S", 0.1505, 0.5243, 0.002], ["S", 0.1495, 0.5256, 0.1241], ["Mo", 0.4827, 0.3563, 0.0618], ["S", 0.149, 0.0222, 0.0003], ["S", 0.1482, 0.0233, 0.1234], ["Mo", 0.6481, 0.6878, 0.0625], ["S", 0.3163, 0.3567, 0.9998], ["S", 0.3166, 0.3558, 0.1243], ["Mo", 0.8159, 0.0223, 0.063], ["S", 0.4828, 0.6885, 0.0002], ["S", 0.4826, 0.6886, 0.125], ["Mo", 0.6492, 0.189, 0.0622], ["S", 0.3163, 0.8555, 0.0], ["S", 0.3161, 0.8564, 0.1243], ["Mo", 0.8153, 0.5225, 0.0624], ["S", 0.4833, 0.1896, 0.9999], ["S", 0.4817, 0.19, 0.1235], ["Mo", 0.9813, 0.8549, 0.0622], ["S", 0.6494, 0.5226, 0.0003], ["S", 0.6483, 0.522, 0.1244], ["Mo", 0.9822, 0.3575, 0.0628], ["S", 0.6488, 0.0206, 0.0009], ["S", 0.6489, 0.0213, 0.1241], ["In", 0.2431, 0.6355, 0.3873], ["O", 0.1345, 0.8111, 0.6959], ["In", 0.0944, 0.0008, 0.2726], ["In", 0.8418, 0.4706, 0.413], ["O", 0.3368, 0.8442, 0.4123], ["In", 0.7044, 0.5195, 0.5174], ["O", 0.3817, 0.2543, 0.6213], ["In", 0.5354, 0.2047, 0.3876], ["O", 0.584, 0.0546, 0.5531], ["In", 0.203, 0.927, 0.4053], ["In", 0.3513, 0.8923, 0.7256], ["O", 0.2686, 0.7259, 0.2891], ["O", 0.1746, 0.8284, 0.4954], ["O", 0.9912, 0.4246, 0.6807], ["O", 0.5222, 0.1703, 0.8345], ["In", 0.5554, 0.9169, 0.3858], ["O", 0.5118, 0.0458, 0.3325], ["O", 0.8363, 0.3396, 0.7686], ["In", 0.2329, 0.3108, 0.3598], ["In", 0.5868, 0.6201, 0.4002], ["O", 0.7522, 0.5925, 0.3767], ["O", 0.2152, 0.4838, 0.2284], ["O", 0.8517, 0.5881, 0.6929], ["In", 0.4037, 0.9334, 0.2649], ["O", 0.7202, 0.9238, 0.8192], ["O", 0.5896, 0.1354, 0.2341], ["O", 0.7351, 0.9317, 0.5888], ["O", 0.6433, 0.2557, 0.665], ["In", 0.0102, 0.5842, 0.7362], ["In", 0.2423, 0.6809, 0.8326], ["O", 0.9448, 0.6274, 0.2639], ["O", 0.4838, 0.8078, 0.5069], ["O", 0.5391, 0.8475, 0.2476], ["In", 0.3461, 0.5436, 0.7326], ["In", 0.5794, 0.0109, 0.8406], ["O", 0.2018, 0.4732, 0.3339], ["In", 0.7034, 0.8965, 0.5039], ["O", 0.1007, 0.083, 0.6524], ["O", 0.0751, 0.1453, 0.8929], ["O", 0.6054, 0.6556, 0.268], ["O", 0.4786, 0.8391, 0.6774], ["O", 0.3767, 0.1238, 0.7312], ["In", 0.3983, 0.9513, 0.5002], ["In", 0.1346, 0.7817, 0.6119], ["O", 0.6407, 0.5977, 0.8727], ["O", 0.4477, 0.8068, 0.8692], ["O", 0.8656, 0.7616, 0.781], ["O", 0.5691, 0.0731, 0.4427], ["In", 0.6896, 0.6066, 0.734], ["In", 0.9659, 0.265, 0.7366], ["O", 0.9858, 0.8295, 0.5895], ["O", 0.4334, 0.4074, 0.387], ["In", 0.5535, 0.7053, 0.84], ["O", 0.0273, 0.0572, 0.5305], ["O", 0.7766, 0.4467, 0.8866], ["In", 0.7282, 0.2149, 0.4985], ["O", 0.0693, 0.1947, 0.4102], ["O", 0.5578, 0.6996, 0.7548], ["O", 0.2707, 0.4388, 0.6527], ["O", 0.2124, 0.5376, 0.4615], ["O", 0.7044, 0.3412, 0.5578], ["O", 0.2699, 0.0012, 0.2303], ["O", 0.6325, 0.35, 0.4554], ["In", 0.9862, 0.8444, 0.5038], ["O", 0.1882, 0.3264, 0.7498], ["O", 0.8514, 0.0859, 0.6934], ["O", 0.0985, 0.0386, 0.7778], ["O", 0.342, 0.929, 0.5985], ["O", 0.8931, 0.8834, 0.3177], ["O", 0.755, 0.0284, 0.3353], ["O", 0.9266, 0.3235, 0.2621], ["O", 0.9557, 0.8484, 0.884], ["O", 0.8282, 0.094, 0.4728], ["In", 0.8549, 0.6446, 0.8486], ["In", 0.6138, 0.2444, 0.7476], ["O", 0.904, 0.6135, 0.4811], ["In", 0.5134, 0.1685, 0.5982], ["O", 0.9988, 0.5689, 0.5893], ["O", 0.1017, 0.4542, 0.8815], ["In", 0.4686, 0.4757, 0.6248], ["O", 0.3352, 0.5435, 0.8226], ["In", 0.0416, 0.2546, 0.4888], ["In", 0.2994, 0.0807, 0.812], ["In", 0.9271, 0.0932, 0.6152], ["O", 0.6546, 0.4388, 0.7826], ["In", 0.8887, 0.3587, 0.8497], ["O", 0.9929, 0.2776, 0.5726], ["O", 0.5724, 0.0251, 0.7566], ["In", 0.1889, 0.3277, 0.8395], ["O", 0.3439, 0.2695, 0.8506], ["In", 0.2151, 0.1461, 0.569], ["O", 0.7696, 0.7504, 0.5179], ["O", 0.6789, 0.5383, 0.602], ["In", 0.3776, 0.5805, 0.5161], ["O", 0.5289, 0.5319, 0.4816], ["In", 0.2779, 0.2337, 0.7003], ["In", 0.565, 0.3788, 0.8579], ["O", 0.9989, 0.8875, 0.4209], ["In", 0.4877, 0.8414, 0.5961], ["In", 0.0733, 0.268, 0.238], ["In", 0.997, 0.8913, 0.715], ["In", 0.7663, 0.7573, 0.6039], ["In", 0.742, 0.8919, 0.2683], ["O", 0.1965, 0.2152, 0.2861], ["O", 0.2619, 0.3354, 0.518], ["In", 0.7335, 0.1895, 0.2978], ["O", 0.2362, 0.6547, 0.7447], ["In", 0.8067, 0.4407, 0.6324], ["O", 0.2501, 0.6333, 0.566], ["O", 0.7859, 0.8086, 0.6851], ["In", 0.1192, 0.4627, 0.6147], ["In", 0.8942, 0.9996, 0.3927], ["In", 0.934, 0.0007, 0.8333], ["O", 0.7296, 0.3239, 0.3528], ["O", 0.3296, 0.1423, 0.4069], ["O", 0.0196, 0.601, 0.8202], ["O", 0.5174, 0.6605, 0.587], ["O", 0.4781, 0.4521, 0.7067], ["O", 0.4614, 0.6981, 0.3617], ["O", 0.9683, 0.2172, 0.8175], ["O", 0.3777, 0.1416, 0.5224], ["In", 0.4048, 0.3071, 0.4665], ["In", 0.6679, 0.9095, 0.7236], ["In", 0.3962, 0.6319, 0.2762], ["In", 0.9388, 0.7242, 0.3404], ["O", 0.9275, 0.3781, 0.4712], ["O", 0.9461, 0.0417, 0.2299], ["O", 0.1458, 0.8884, 0.3252], ["O", 0.6914, 0.8421, 0.4203], ["In", 0.074, 0.5353, 0.2824], ["O", 0.7441, 0.1631, 0.8912], ["O", 0.0303, 0.5952, 0.3676], ["O", 0.2859, 0.8868, 0.8067], ["In", 0.0761, 0.589, 0.5065], ["H", 0.6273, 0.1281, 0.2003], ["H", 0.3276, 0.0868, 0.2108], ["H", 0.8558, 0.5587, 0.2491], ["H", 0.632, 0.5933, 0.2847], ["H", 0.9285, 0.8509, 0.9203], ["H", 0.1087, 0.4569, 0.92], ["H", 0.1359, 0.1164, 0.909], ["H", 0.6964, 0.1961, 0.9141]]}, "structure_after_r2scan": {"lattice_angstrom": [[11.0, 0.0, 0.0], [-5.5, 9.526, 0.0], [0.0, 0.0, 25.093]], "sites_fractional": [["Mo", 0.0578, 0.6609, 0.0621], ["S", 0.7252, 0.3272, 0.9993], ["S", 0.7247, 0.3271, 0.1239], ["Mo", 0.2258, 0.9931, 0.0615], ["S", 0.8911, 0.6605, 0.9998], ["S", 0.8904, 0.6595, 0.1243], ["Mo", 0.0586, 0.1606, 0.0628], ["S", 0.7256, 0.8275, 0.9995], ["S", 0.7248, 0.8275, 0.1245], ["Mo", 0.225, 0.4944, 0.0628], ["S", 0.8938, 0.1606, 0.9999], ["S", 0.8913, 0.1616, 0.1244], ["Mo", 0.3913, 0.826, 0.0612], ["S", 0.0574, 0.4945, 0.0009], ["S", 0.0576, 0.494, 0.1247], ["Mo", 0.392, 0.328, 0.0618], ["S", 0.0585, 0.9946, 0.0008], ["S", 0.0607, 0.993, 0.1243], ["Mo", 0.5582, 0.6605, 0.0618], ["S", 0.2246, 0.3278, 0.0005], ["S", 0.225, 0.3273, 0.1249], ["Mo", 0.7258, 0.9942, 0.0618], ["S", 0.3908, 0.6588, 0.9992], ["S", 0.392, 0.661, 0.1243], ["Mo", 0.5591, 0.1605, 0.061], ["S", 0.2245, 0.826, 0.9989], ["S", 0.2256, 0.8267, 0.1239], ["Mo", 0.7243, 0.4935, 0.0615], ["S", 0.3919, 0.1612, 0.9988], ["S", 0.3932, 0.1615, 0.1224], ["Mo", 0.8915, 0.8269, 0.0625], ["S", 0.5579, 0.4936, 0.9991], ["S", 0.5584, 0.4942, 0.1241], ["Mo", 0.891, 0.3268, 0.0618], ["S", 0.559, 0.993, 0.9989], ["S", 0.5575, 0.9929, 0.123], ["In", 0.2616, 0.6425, 0.3879], ["O", 0.1446, 0.8081, 0.6948], ["In", 0.1092, 0.0054, 0.2651], ["In", 0.861, 0.4749, 0.412], ["O", 0.3344, 0.8485, 0.4162], ["In", 0.7305, 0.5299, 0.5169], ["O", 0.4106, 0.2702, 0.6178], ["In", 0.5573, 0.2118, 0.3874], ["O", 0.5752, 0.0274, 0.5548], ["In", 0.2317, 0.9501, 0.392], ["In", 0.3712, 0.8975, 0.719], ["O", 0.2866, 0.7316, 0.2924], ["O", 0.1967, 0.8212, 0.5176], ["O", 0.0144, 0.4326, 0.6791], ["O", 0.5453, 0.1755, 0.8349], ["In", 0.5786, 0.9192, 0.3923], ["O", 0.5242, 0.042, 0.336], ["O", 0.8627, 0.353, 0.7697], ["In", 0.2519, 0.3146, 0.3607], ["In", 0.6097, 0.6293, 0.4024], ["O", 0.7699, 0.5958, 0.3747], ["O", 0.2284, 0.4933, 0.2282], ["O", 0.8636, 0.5778, 0.6894], ["In", 0.4188, 0.9375, 0.2664], ["O", 0.7514, 0.9377, 0.82], ["O", 0.6024, 0.1425, 0.2377], ["O", 0.7642, 0.9403, 0.592], ["O", 0.6682, 0.2496, 0.6636], ["In", 0.0245, 0.5965, 0.7385], ["In", 0.2738, 0.6989, 0.8291], ["O", 0.9626, 0.6308, 0.2616], ["O", 0.5091, 0.8073, 0.4855], ["O", 0.553, 0.8515, 0.2458], ["In", 0.3857, 0.5731, 0.729], ["In", 0.609, 0.0242, 0.8387], ["O", 0.2255, 0.4805, 0.334], ["In", 0.7223, 0.8943, 0.507], ["O", 0.1289, 0.111, 0.6498], ["O", 0.1067, 0.1665, 0.8969], ["O", 0.6187, 0.6587, 0.2699], ["O", 0.501, 0.8042, 0.6849], ["O", 0.3997, 0.1429, 0.7297], ["In", 0.4113, 0.9418, 0.4959], ["In", 0.1663, 0.7927, 0.6091], ["O", 0.6697, 0.6055, 0.8741], ["O", 0.4767, 0.8229, 0.8683], ["O", 0.91, 0.7373, 0.7767], ["O", 0.5848, 0.0796, 0.4428], ["In", 0.7171, 0.6081, 0.7337], ["In", 0.9989, 0.2854, 0.7372], ["O", 0.0264, 0.8576, 0.59], ["O", 0.448, 0.4223, 0.391], ["In", 0.5802, 0.7139, 0.8438], ["O", 0.0639, 0.0666, 0.5187], ["O", 0.802, 0.4529, 0.8876], ["In", 0.7417, 0.2155, 0.4993], ["O", 0.0779, 0.1981, 0.4075], ["O", 0.5983, 0.7054, 0.7609], ["O", 0.3044, 0.455, 0.6493], ["O", 0.2286, 0.548, 0.4635], ["O", 0.7164, 0.3345, 0.5581], ["O", 0.2925, 0.0106, 0.2274], ["O", 0.6519, 0.3563, 0.4553], ["In", 0.0201, 0.8564, 0.5019], ["O", 0.2224, 0.349, 0.7482], ["O", 0.8748, 0.0979, 0.699], ["O", 0.1172, 0.0461, 0.7812], ["O", 0.3786, 0.943, 0.6312], ["O", 0.9118, 0.8859, 0.313], ["O", 0.7712, 0.0276, 0.3352], ["O", 0.9437, 0.3271, 0.2643], ["O", 0.9695, 0.859, 0.884], ["O", 0.8385, 0.0982, 0.4805], ["In", 0.885, 0.653, 0.8522], ["In", 0.6385, 0.2488, 0.7461], ["O", 0.9275, 0.6229, 0.4784], ["In", 0.5246, 0.1624, 0.6008], ["O", 0.0226, 0.5718, 0.5876], ["O", 0.131, 0.4542, 0.8867], ["In", 0.5005, 0.493, 0.6193], ["O", 0.3641, 0.5623, 0.8223], ["In", 0.0559, 0.252, 0.4887], ["In", 0.3264, 0.0931, 0.8094], ["In", 0.9441, 0.1102, 0.6214], ["O", 0.6622, 0.4333, 0.7807], ["In", 0.9229, 0.3726, 0.851], ["O", 0.0236, 0.2877, 0.5733], ["O", 0.5922, 0.028, 0.7534], ["In", 0.2234, 0.3474, 0.8382], ["O", 0.369, 0.2788, 0.8514], ["In", 0.231, 0.1549, 0.5697], ["O", 0.8048, 0.7622, 0.5194], ["O", 0.7109, 0.5511, 0.5998], ["In", 0.4005, 0.5934, 0.514], ["O", 0.555, 0.5396, 0.4835], ["In", 0.312, 0.2599, 0.6972], ["In", 0.591, 0.3851, 0.8576], ["O", 0.0288, 0.8881, 0.4165], ["In", 0.5049, 0.8397, 0.6045], ["In", 0.0925, 0.2771, 0.2385], ["In", 0.0276, 0.9011, 0.7188], ["In", 0.8103, 0.773, 0.6059], ["In", 0.7548, 0.895, 0.2673], ["O", 0.2084, 0.2162, 0.2871], ["O", 0.2839, 0.3482, 0.5173], ["In", 0.7515, 0.189, 0.299], ["O", 0.2542, 0.6612, 0.7425], ["In", 0.8297, 0.4357, 0.6308], ["O", 0.2941, 0.666, 0.5727], ["O", 0.8207, 0.8211, 0.6877], ["In", 0.1499, 0.4778, 0.6152], ["In", 0.9196, 0.9983, 0.3879], ["In", 0.9643, 0.0276, 0.8378], ["O", 0.7492, 0.3275, 0.3521], ["O", 0.3516, 0.1607, 0.4029], ["O", 0.0509, 0.6043, 0.8246], ["O", 0.5491, 0.6786, 0.5797], ["O", 0.5106, 0.475, 0.7014], ["O", 0.4808, 0.7091, 0.3645], ["O", 0.0015, 0.2351, 0.8175], ["O", 0.39, 0.1353, 0.5226], ["In", 0.4265, 0.3138, 0.4688], ["In", 0.6977, 0.9134, 0.7282], ["In", 0.4122, 0.6374, 0.278], ["In", 0.9571, 0.7275, 0.3382], ["O", 0.9427, 0.3807, 0.4704], ["O", 0.9615, 0.0519, 0.2268], ["O", 0.162, 0.8913, 0.3161], ["O", 0.7279, 0.8501, 0.4202], ["In", 0.0911, 0.5404, 0.2829], ["O", 0.7714, 0.1742, 0.8911], ["O", 0.0483, 0.5986, 0.3658], ["O", 0.3069, 0.8971, 0.8008], ["In", 0.0886, 0.5885, 0.5069], ["H", 0.636, 0.1409, 0.2024], ["H", 0.3579, 0.101, 0.2122], ["H", 0.8735, 0.56, 0.2473], ["H", 0.6468, 0.5996, 0.2885], ["H", 0.9404, 0.8576, 0.9204], ["H", 0.1309, 0.4332, 0.9241], ["H", 0.1727, 0.1376, 0.9076], ["H", 0.722, 0.2108, 0.9116]]}, "definitions": "The barrier for holes is the channel's valence edge less the insulator's, and that for electrons is the insulator's conduction edge less the channel's. By our own rule, the glass's valence edge passes over one filled level for every 20 anions, which in oxides usually puts it 0.2 to 0.7 eV under the highest, and with nitrogen can put it further. Its conduction edge passes over up to as many empty levels that are spread over fewer than ten atoms.", "run_times": ["r²SCAN and HSE06 on the channel in our DFT code, 2 runs (3 to 12 atoms): 8 to 30 s each on 16 vCPUs (AMD EPYC, Intel Xeon).", "melt, quench and vibrations of the glass with PET-MAD, 6 runs (115 atoms): 1,498 to 3,510 s each on 4 vCPUs (AMD EPYC, Intel Xeon).", "r²SCAN relaxation of the glass in our DFT code, 6 runs (115 atoms): 99 to 531 s each on 16 vCPUs (AMD EPYC, Intel Xeon).", "levels of the glass in our DFT code, once with HSE06 and twice with dielectric-dependent PBE0, 6 runs (115 atoms): 359 to 813 s each on 16 vCPUs (AMD EPYC, Intel Xeon).", "melt and quench of the film with PET-MAD, 16 runs (142 atoms): 1,908 to 4,315 s each on 4 vCPUs (AMD EPYC).", "relaxation of the sheet on the film with PET-MAD and D3, 16 runs (178 atoms): 395 to 1,092 s each on 4 vCPUs (AMD EPYC).", "r²SCAN+rVV10 relaxation of the stack in our DFT code, 16 runs (178 atoms): 59 to 210 s each on 16 vCPUs (AMD EPYC, Intel Xeon)."]}